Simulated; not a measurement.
{"formula": "Ca3Rh6Si5", "space_group": "Pmmn", "property": "relaxed structure and formation energy", "method": {"name": "r²SCAN", "program": "dft", "known_error": "On alloys and other crystals with few anions or none in our tests, it missed measured formation enthalpies by 0.05 eV per atom and volumes by 1.5% on average. Its competing phases and elements may have used any of our builds. Put on one zero, their energies agreed within 0.13 meV per atom in nine of ten, but about one magnetic run in fifty ended in another state."}, "notes": ["A learned potential took the relaxation's first steps, and DFT finished it. No distortion of lower symmetry was looked for, except any that an order of spins or orbitals brings, so the crystal may be unstable against one.", "The hull is built from a list of measured and predicted phases of these elements, in the same method. Most of those were relaxed by a learned potential and then loosely by DFT, which in a few left the potential's cell as it was.", "In our tests the cohesive energies of 22 transition metals missed by 0.4 eV per atom on average, and a compound carries its elements' errors in proportion.", "The states at the Fermi level are averaged over about 0.1 eV.", "A label such as Ca1 counts that element's sites, in the structure's order.", "The formation energy is relative to fcc Ca, fcc Rh and diamond Si.", "Our list of phases has no other structure of this formula, so none was compared."], "structure": {"origin_choice": 2, "cell": {"a": 3.925, "b": 12.513, "c": 9.726}, "sites": [["Ca", "2a", 0.25, 0.25, 0.2408], ["Ca", "4e", 0.25, 0.5994, 0.2493], ["Rh", "2b", 0.25, 0.75, 0.0093], ["Rh", "2b", 0.25, 0.75, 0.5303], ["Rh", "4e", 0.25, 0.0805, 0.4881], ["Rh", "4e", 0.25, 0.5506, 0.9], ["Si", "2a", 0.25, 0.25, 0.5913], ["Si", "4e", 0.25, 0.1242, 0.9924], ["Si", "4e", 0.25, 0.5731, 0.6496]], "relaxed_in": "r²SCAN", "before_relaxation": {"source": "a calculated one from the Alexandria database", "space_group": "Pmmn", "origin_choice": 2, "cell": {"a": 3.947, "b": 12.623, "c": 9.743}, "sites": [["Ca", "2a", 0.25, 0.25, 0.2403], ["Ca", "4e", 0.25, 0.5983, 0.2497], ["Rh", "2b", 0.25, 0.75, 0.0111], ["Rh", "2b", 0.25, 0.75, 0.529], ["Rh", "4e", 0.25, 0.0807, 0.4893], ["Rh", "4e", 0.25, 0.5509, 0.8996], ["Si", "2a", 0.25, 0.25, 0.5953], ["Si", "4e", 0.25, 0.1247, 0.9913], ["Si", "4e", 0.25, 0.5738, 0.65]]}}, "values": {"formation_energy_eV_per_atom": -0.93, "energy_above_hull_meV_per_atom": 69, "cohesive_energy_eV_per_atom": 5.37, "band_gap_eV": 0.0, "states_at_fermi_level_per_eV_per_atom": 0.32, "unenhanced_sommerfeld_coefficient_mJ_per_K2_per_mol_of_atoms": 0.75, "density_g_per_cm3": 6.11, "volume_Å3_per_atom": 17.06, "magnetic_order": "none", "dimensions_of_bonding": 3, "is_polar": false, "nearest_neighbours_Å": {"Rh–Si": 2.29, "Ca–Si": 2.88, "Ca–Rh": 2.97}, "neighbours": {"Ca1": "7 Si (2 at 2.88, 4 at 3.14 and 1 at 3.41 Å) and 10 Rh at 2.97 to 3.46 Å", "Ca2": "7 Rh at 3.00 to 3.32 Å and 6 Si (4 at 3.08 and 2 at 3.13 Å) [1 more Si at 3.75 Å]", "Rh1": "4 Si at 2.52 Å, 2 Rh at 2.71 Å and 4 Ca (2 at 3.00 and 2 at 3.13 Å)", "Rh2 and Rh3": "4 Si at 2.29 to 2.50 Å, 4 Rh at 2.82 to 2.89 Å and 4 Ca at 2.97 to 3.32 Å", "Rh4": "4 Si (1 at 2.37, 2 at 2.41 and 1 at 2.45 Å), 3 Rh (1 at 2.71 and 2 at 3.04 Å) and 5 Ca (2 at 3.08, 1 at 3.45 and 2 at 3.46 Å)", "Si1": "4 Rh (2 at 2.29 and 2 at 2.35 Å) and 4 Ca at 3.13 Å [1 more Ca at 3.41 Å]", "Si2": "5 Rh (1 at 2.37, 2 at 2.41 and 2 at 2.52 Å) and 3 Ca (1 at 2.88 and 2 at 3.08 Å)", "Si3": "5 Rh at 2.38 to 2.50 Å and 4 Ca (2 at 3.08 and 2 at 3.14 Å)"}, "shortest_distances_of_other_pairs_Å": {"Si–Si": 3.15, "Ca–Ca": 3.77}, "lowest_mixture_of_other_formulas": [{"formula": "CaRh2Si2", "space_group": "I4/mmm", "share_of_atoms": 0.595, "formation_energy_eV_per_atom": -1.046, "structure_is_from": "the Materials Project"}, {"formula": "CaRh3Si2", "space_group": "Imma", "share_of_atoms": 0.286, "formation_energy_eV_per_atom": -0.993, "structure_is_from": "our own calculations"}, {"formula": "Ca2Rh2Si", "space_group": "C2/c", "share_of_atoms": 0.119, "formation_energy_eV_per_atom": -0.775, "structure_is_by_analogy": true}], "energy_above_that_mixture_meV_per_atom": 69}, "notes_on_the_results": {"notes": ["No lower state came from starting with parallel or opposed spins."]}, "run_times": {"relaxation_and_ground_state": ["The learned potential PET-MAD, first guess at the structure, which DFT may not use (28 atoms): 20 s on 4 vCPUs (Intel Xeon).", "r²SCAN single point (28 atoms, 20 k-points, spin-polarised): 59 s on 4 vCPUs (Intel Xeon).", "r²SCAN single point, 11 runs: from 17 s (28 atoms, 72 k-points, light settings) to 78 s (56 atoms, 36 k-points, spin-polarised, light settings) on 16 vCPUs (Intel Xeon), summing to 7.3 min.", "r²SCAN relaxation, 2 runs (28 atoms): 54 s (192 k-points, 4 steps) and 64 s (84 k-points, 6 steps) on 16 vCPUs (Intel Xeon).", "r²SCAN single point with band energies (28 atoms, 96 k-points, bands at 117 k-points): 54 s on 16 vCPUs (Intel Xeon).", "Together these used 2.8 vCPU-hours."]}}